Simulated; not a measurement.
{"formula": "B2SO6", "space_group": "Ibam", "property": "orbital make-up of the electronic states", "method": {"name": "r²SCAN, with Löwdin's projections of the states", "program": "our DFT code", "known_error": "In our tests on 61 crystals, our DFT code and VASP agreed within 0.05 eV on a centre and 1 point on a share nine times in ten, but another choice of orbitals often changes a share by 10 to 60% of itself, and typically moves a centre by 0.1 eV, or by 0.3 for an early metal's d and 0.7 for a metal's p."}, "notes": ["Our DFT code projects the states on free atoms' orbitals, made orthogonal by Löwdin's method, and our own script averages over energy, so counts and shares are approximate.", "A shell's centre is the mean energy of the middle 80% of its filled states, over all its element's atoms, and its marks are the means around their 10% and 90% points. Its count includes its share of the bonds, so a formally empty shell has one too.", "What a shell has below the lowest energy that is counted, as in the 2s bands of N, O and F, is left out, so its count can be short.", "Energies are from the valence-band top, and states are counted down to −12 eV. A shell may have gaps between its marks, so its centre is a mean and needn't be a level. Weight in a distant band can pull a mark far out, and the centre too.", "The shares of the highest filled and the lowest empty state are means over any states that are degenerate with them. Those within 0.3 eV can differ, since a flatter band nearby can outweigh that state.", "The remaining notes are on the crystal's structure and ground state.", "The gap in r²SCAN is typically 20 to 30% too narrow, by our tests."], "caution": "Some of these results are doubtful; see the notes after them.", "structure": {"cell": {"a": 4.415, "b": 9.622, "c": 8.169}, "sites": [["B", "8j", 0.1111, 0.1844, 0], ["S", "4a", 0, 0, 0.25], ["O", "8j", 0.1998, 0.7979, 0], ["O", "16k", 0.2054, 0.0861, 0.1488]], "relaxed_in": "r²SCAN", "starting_structure": "a calculated one from the Alexandria database"}, "values": {"filled_shells": {"B 2p": {"electrons_per_atom": 1.1, "centre_eV": -6.4, "lower_mark_eV": -9.8, "upper_mark_eV": -2.4}, "S 3p": {"electrons_per_atom": 1.3, "centre_eV": -7.41, "lower_mark_eV": -9.7, "upper_mark_eV": -4.0}, "O 2p": {"electrons_per_atom": 4.8, "centre_eV": -3.48, "lower_mark_eV": -8.4, "upper_mark_eV": -0.6}}, "shares_within_0.3_eV_of_the_valence_band_top_percent": {"O 2p": 98, "B 2p": 1, "the rest": 1}, "shares_within_0.3_eV_of_the_conduction_band_bottom_percent": {"O 2p": 19, "B 2p": 7, "S 3p": 1, "the rest": 73}, "shares_of_the_highest_filled_state_percent": {"O 2p": 99, "the rest": 1}, "shares_of_the_lowest_empty_state_percent": {"O 2p": 17, "B 2p": 5, "the rest": 78}}, "ground_state": {"method": "r²SCAN", "program": "our DFT code", "energy_above_hull_meV_per_atom": 34, "magnetic_order": "none"}, "notes_on_the_results": {"notes": ["The rest of the states lies in shells that aren't named, such as most elements' outer s, or in no orbital, as between the atoms. At the conduction-band bottom it is so large that the named shells are a poor description."]}, "run_times": {"this_property": ["Our DFT code, r²SCAN single point with density of states (18 atoms, 7×7×7 k-mesh, 14×14×14 k-mesh for the density of states): 39 s on 16 vCPUs (AMD EPYC)."]}}